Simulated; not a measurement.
{"film": "amorphous Ga₂O₃", "defect": "an added water molecule", "series": "Water molecules in amorphous Ga₂O₃, from site to site", "method": "Plane-wave PAW DFT in our DFT code, at the one k-point (¼, ¼, ¼) and at the film's own fixed lattice. r²SCAN found the structures, with the middle of a smooth cutoff at 330 eV in the searches and then at 540 eV. HSE06, DD-PBE0 and HISS are single points at those structures, at 510 eV. DD-PBE0 has 1/ε∞ = 0.307 of exact exchange, by the film's calculated ε∞, and HISS is a double range-separated hybrid. An even number of electrons was relaxed without spin, and then tested for a lower magnetic state in r²SCAN, but not in the hybrids. \"HSE06, relaxed\" is no single point, but has each structure converged again in HSE06. At each charge DFT relaxed starting structures about the site. Where a first round of those gave a form of the wanted sort, with an even number of electrons, a learned potential proposed more. The lowest form of that sort was taken, which needn't be the lowest in the cell. Where hops were searched, it then settled, step by step, into any lower minimum that it reaches with its charge kept, either over less than 0.2 eV or, if that minimum is no hop away, by a way no higher than its lowest hop. The film wasn't annealed about it. Only the neutral molecule was searched, whole or split into two hydroxyls. For those, each H in turn was also tried on every O within 6 Å of the chosen one, so they needn't be neighbours. The first starts lay within about 3.5 Å of the chosen O, and were followed wherever they relaxed to. No dispersion correction was added, which would lower a molecule's energy in the film. Its turning and rattling are treated as harmonic vibrations, which is crude in a wide void. A formation energy counts from the free molecule at rest. The edges are from a 2×2×2 mesh through Γ. Electrons that spread over more than a quarter of the atoms are the band's, and give no value. Atoms' charges and spins, lengths and harmonic wavenumbers are r²SCAN's, the last with all but the defect's own atoms held. A free energy adds the ideal gases, those atoms' modes and an O₂'s spin states, less the chosen O's three modes for each O of the film that those atoms include or replace, and no other change in the film's vibrations or edges. To see whether the glass itself had relaxed, each of r²SCAN's forms was undone and relaxed, which can miss a gain. A form one hop away wasn't, and may include one. It's the end of a hop that was recorded, and others may end lower. In, Ga and Zn count as bonded to O, F or N within 2.65, 2.35 and 2.5 Å, and to Cl within 0.35 more. Two anions are bonded within 2.1 Å, or 2.3 with Cl. A metal's count of O leaves out an added O₂. Its bond to O is broken or made if it passes that length by 0.15 Å on both sides. Coordinates are in Å from the middle of the defect's anions, or from the O that has most of a lone hole, as are a form's distances to the chosen site and to other forms. The film's change leaves out any atom that is added or taken out, with its bonds.", "film's_making": "The film is modelled by 8 cubic, periodic and stoichiometric cells of 180 atoms, with no surface and no hydrogen of their own. A learned potential cooled each from a melt, at 10 K/ps from 1,900 to 700 K, at no pressure. r²SCAN relaxed the cells to zero pressure, though a cube keeps a shear stress of about 1 GPa, and aged them: it put a vacancy (neutral, and +2) or a proton at each O, or a hydride beside each metal atom, relaxed, undid that and relaxed again, and kept any form that was over 0.04 eV lower with no O–O or metal–metal bond. A wider search can still find lower ones. A sputtered or ALD film isn't made so, and its structure may differ.", "known_errors": "At 30 sites of ten such defects in three compositions, r²SCAN's search was repeated with up to twice the starts and other random shakes. Of their 55 forms, 51 kept their energy within 0.05 eV. The other four differed by 0.3 to 0.5 eV (20 to 35% of r²SCAN's mean gap), two each way, so a search can miss a lower form. In cells four times as large, relaxed again in r²SCAN at the lower cutoff and with no new search, 55 formation energies moved by 0.13 eV, and 39 levels by 0.12 (root mean squares; both about 9% of that gap). Those of charged added O, of two holes and of two trapped electrons moved by up to 0.5. At the same structures, 16 r²SCAN levels differed in VASP by 0.04 eV, and 47 formation energies by 0.08 (root mean squares; 3 and 6% of that gap).", "lab_check": "No energy or level of this defect in an amorphous film was compared with a measurement, so those and their trends with composition are unchecked. In crystals, the enthalpies of making Zn(OH)₂, GaOOH and In(OH)₃ from their metals' oxides and water vapour were compared with measured ones, at 298 K and with r²SCAN's harmonic modes. HSE06's were 20% off (0.14 eV for each H₂O; a root mean square), within our bar of 0.2 eV, DD-PBE0's 19%, HISS's 18% and r²SCAN's 6%. HSE06's changes between metals were off by 97% of the measured changes (0.2 eV), which misses our bar of 50%, mostly as it binds GaOOH's water too weakly. The other hybrids' were about as far off, and r²SCAN's by 25%.", "cell": {"atoms": "Ga72 O108", "side_Å": 12.88, "film's_density_g/cm³": 5.26}, "site": "cell 2, site 154, an O that was chosen beside its cell's widest void", "cell's_gap_eV": {"r²SCAN": 2.5, "HSE06": 3.67, "DD-PBE0": 4.98, "HISS": 4.73, "HSE06, relaxed": 3.7}, "charges": [{"charge": "0", "starting_structures": "182", "it_is": "two hydroxyls", "its_anions": [{"atom": "O", "its_metals_(and_how_many_O_each_has)": "Ga at 1.90 Å (5 O), Ga at 1.92 Å (5 O)", "Bader_charge_e": -1.33}, {"atom": "O", "its_metals_(and_how_many_O_each_has)": "Ga at 1.87 Å (4 O), Ga at 2.25 Å (5 O)", "Bader_charge_e": -1.3}], "hydrogen": [{"nearest_O_Å": 1.002, "next_O_Å": 1.61, "between_those_O_Å": 2.57, "nearest_O's_metals": "Ga at 1.90 Å (5 O), Ga at 1.92 Å (5 O)", "other_H_Å": 1.952, "Bader_charge_e": 0.65}, {"nearest_O_Å": 0.985, "next_O_Å": 1.72, "between_those_O_Å": 2.69, "nearest_O's_metals": "Ga at 1.87 Å (4 O), Ga at 2.25 Å (5 O)", "other_H_Å": 1.952, "Bader_charge_e": 0.62}], "from_the_chosen_site_Å": 1.4, "film's_change": {"furthest_move": "O by 0.69 Å", "move_over_0.5_Å": "3 O and 2 Ga", "bonds_broken": "2 Ga–O", "bonds_made": "1 Ga–O"}, "its_own_atoms'_wavenumbers_cm⁻¹": [3292, 2986, 1238, 1139, 999, 826, 589, 564, 429, 300, 268, 264], "formation_energy_eV": {"r²SCAN": -1.4, "HSE06": -1.1, "DD-PBE0": -1.11, "HISS": -1.13, "HSE06, relaxed": -1.09}, "to_add_for_a_free_energy_eV": {"against": "0.01 bar of H₂O", "100 °C": 0.87}, "lowest_form_of_the_other_sort": {"it_is": "a whole molecule", "its_anions": [{"atom": "O", "its_metals_(and_how_many_O_each_has)": "Ga at 1.93 Å (4 O)", "Bader_charge_e": -1.31}], "hydrogen": [{"nearest_O_Å": 0.993, "next_O_Å": 1.73, "between_those_O_Å": 2.61, "nearest_O's_metals": "Ga at 1.93 Å (4 O)", "other_H_Å": 1.61, "Bader_charge_e": 0.65}, {"nearest_O_Å": 1.061, "next_O_Å": 1.41, "between_those_O_Å": 2.46, "nearest_O's_metals": "Ga at 1.93 Å (4 O)", "other_H_Å": 1.61, "Bader_charge_e": 0.65}], "from_the_chosen_site_Å": 2.6, "film's_change": {"furthest_move": "O by 0.69 Å", "move_over_0.5_Å": "1 O and 1 Ga", "bonds_broken": "1 Ga–O", "bonds_made": "1 Ga–O"}, "atoms_within_3.5_Å_xyz": "O 0.00 0.00 0.00; H 0.06 0.76 0.63; H -0.91 -0.47 0.27; Ga 1.36 -0.99 -0.94; O -2.21 -0.87 0.63; O -0.83 1.93 1.56; Ga -0.27 1.25 -2.32; O 1.44 0.32 -2.23; O 2.45 -1.50 0.40; O -1.73 0.14 -2.34; O -0.04 -2.87 0.95; O 0.61 -2.48 -1.66; O -2.64 1.54 -0.08; O -0.17 2.82 -1.37; Ga -3.03 -0.16 -1.01; Ga -2.68 0.84 1.68; Ga -1.17 3.17 0.22", "its_own_atoms'_wavenumbers_cm⁻¹": [3209, 2038, 1649, 1179, 830, 751, 537, 285, 197], "formation_energy_eV": {"r²SCAN": -1.15, "HSE06": -0.83, "DD-PBE0": -0.84, "HISS": -0.86, "HSE06, relaxed": -0.83}, "to_add_for_a_free_energy_eV": {"against": "0.01 bar of H₂O", "100 °C": 0.82}}}], "two_hydroxyls_over_the_whole_molecule_eV": {"r²SCAN": -0.26, "HSE06": -0.27, "DD-PBE0": -0.27, "HISS": -0.27, "HSE06, relaxed": -0.27}, "note_on_the_runs": "A run of rough relaxations has up to four, with the time of all and the steps of the longest.", "run_times": ["rough r²SCAN relaxations of a search, in our DFT code, 48 runs (180 to 183 atoms): 249 to 1,642 s each on 4 vCPUs (AMD EPYC, Intel Xeon).", "relaxations with a learned potential, and not DFT (183 atoms): 7 s on one shared H100.", "r²SCAN relaxation and single point, in our DFT code, 5 runs (180 to 183 atoms): 182 to 339 s each on 8 vCPUs (AMD EPYC, Intel Xeon).", "single points in HSE06, DD-PBE0, HISS, with the search for lower states, in our DFT code, 2 runs (183 atoms): 41 to 45 s each on one H100.", "HSE06 relaxation and single point, in our DFT code, 2 runs (183 atoms): 26 to 28 s each on one H100.", "r²SCAN force constants by finite differences, in our DFT code, 3 runs (180 to 183 atoms): 306 to 658 s each on 8 vCPUs (AMD EPYC).", "the molecule H₂O in each method, with its modes, in our DFT code (3 atoms): 365 s on 8 vCPUs (Intel Xeon).", "rough r²SCAN relaxations of a search, in our DFT code (180 atoms): 33 s on 8 vCPUs (AMD EPYC).", "single points in HSE06, DD-PBE0, HISS, with the search for lower states, in our DFT code (180 atoms): 35 s on one H200.", "HSE06 relaxation and single point, in our DFT code (180 atoms): 20 s on one H200.", "single points in r²SCAN, HSE06, DD-PBE0, HISS, with the search for lower states, in our DFT code (180 atoms): 117 s on one H200.", "single points in HSE06, with the search for lower states, in our DFT code (180 atoms): 35 s on one H200."]}